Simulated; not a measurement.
{"formula": "Dy2Cu2In", "space_group": "P4/mbm", "property": "orbital make-up of the electronic states", "method": {"name": "r²SCAN, with Löwdin's projections of the states", "program": "our DFT code", "known_error": "In our tests on 61 crystals, our DFT code and VASP agreed within 0.05 eV on a centre and 1 point on a share nine times in ten, but another choice of orbitals often changes a share by 10 to 60% of itself, and typically moves a centre by 0.1 eV, or by 0.3 for an early metal's d and 0.7 for a metal's p."}, "notes": ["Our DFT code projects the states on free atoms' orbitals, made orthogonal by Löwdin's method, and our own script averages over energy, so counts and shares are approximate.", "A shell's centre is the mean energy of the middle 80% of its filled states, over all its element's atoms, and its marks are the means around their 10% and 90% points. Its count includes its share of the bonds, so a formally empty shell has one too.", "Energies are from the Fermi level, and states are counted down to −12 eV, or −17 for Dy 5d, In 5s and In 5p. A shell may have gaps between its marks, so its centre is a mean and needn't be a level. Weight in a distant band can pull a mark far out, and the centre too.", "Densities of states are of both spins, and are converged to about 5%, except beside narrow peaks and in dips. Those at the Fermi level are averaged over about 0.1 eV, so beside a steep edge they take in its tail.", "The rest of the states lies in shells that aren't named, such as most elements' outer s, or in no orbital, as between the atoms. Most metals' empty p shells aren't projected on, so their neighbours' counts and shares take in part of that weight.", "The d shell of Dy is wide enough to take in part of the neighbours' states, so its weight in the filled states and at the Fermi level can be too high.", "These states are calculated without spin–orbit coupling, which would split In 5p.", "The remaining notes are on the crystal's structure and ground state.", "Dy is calculated as trivalent, with its 4f electrons held in the core, so their moment and levels are left out. Its PAW file is pslibrary's, regenerated with an added f projector that was set by agreement with VASP."], "structure": {"cell": {"a": 7.487, "c": 3.701}, "sites": [["Dy", "4g", 0.1733, 0.6733, 0], ["Cu", "4h", 0.3804, 0.8804, 0.5], ["In", "2b", 0, 0, 0.5]], "relaxed_in": "r²SCAN", "starting_structure": "a calculated one from the Open Quantum Materials Database"}, "values": {"filled_shells": {"Dy 5d": {"electrons_per_atom": 2.3, "centre_eV": -2.17, "lower_mark_eV": -5.0, "upper_mark_eV": -0.2}, "Cu 3d": {"electrons_per_atom": 9.7, "centre_eV": -3.4, "lower_mark_eV": -3.9, "upper_mark_eV": -2.8}, "In 5s": {"electrons_per_atom": 1.2, "centre_eV": -5.78, "lower_mark_eV": -7.3, "upper_mark_eV": -2.4}, "In 5p": {"electrons_per_atom": 2.5, "centre_eV": -2.14, "lower_mark_eV": -4.9, "upper_mark_eV": -0.4}}, "states_at_the_fermi_level_per_eV_per_atom": 0.74, "mean_states_per_eV_per_atom_in_ranges_from_the_fermi_level": {"−1.5 to 0 eV": 0.55, "−0.3 to 0 eV": 0.7, "0 to 0.3 eV": 0.62, "0 to 1.5 eV": 0.59}, "shares_at_the_fermi_level_percent": {"Dy 5d": 60, "In 5p": 15, "Cu 3d": 5, "In 5s": 1, "the rest": 19}, "states_at_the_fermi_level_per_eV_per_atom_of_its_element": {"Dy 5d": 1.12, "Cu 3d": 0.095, "In 5s": 0.023, "In 5p": 0.54}}, "ground_state": {"method": "r²SCAN", "program": "our DFT code", "energy_above_hull_meV_per_atom": 0, "magnetic_order_without_4f_moments": "none"}, "notes_on_the_results": {"notes": ["Within 1.5 eV of the Fermi level the density of states, per eV and atom and averaged over about 0.1 eV, is highest (0.74) at the Fermi level. Within 1.5 eV of the Fermi level it is lowest (0.38) at −1.30 eV."]}, "run_times": {"this_property": ["Our DFT code, r²SCAN single point with density of states (10 atoms, 250 k-points, 1,458-point k-mesh for the density of states): 21 s on 16 vCPUs (AMD EPYC)."]}}